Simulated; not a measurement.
{"formula": "Cu2ZnSnSe2S2", "space_group": "Fmm2", "property": "surface energy and band edges", "of": {"face": "(0 1 0)", "terminations": ["ZnSnS2, with Se at 1.88 Å beneath it as cut", "Se, with 2 Cu at 0.09 Å beneath it as cut"]}, "method": {"name": "r²SCAN on a slab, with HSE06 for the band edges that are marked so", "program": "dft", "known_error": "In our tests on ten faces, ionisation energies were on average 0.4 eV off in HSE06 and 0.8 in r²SCAN, and up to 1.1 and 1.7 too low (MgO), and seven faces' affinities 0.3 and 0.4 eV off on average, and up to 0.9 and 1.2; the surface energy is untested."}, "notes": ["The band edges given are the crystal's own.", "The surface stress is rough: in our test on one face of a metal, it went from 0.8 to 1.9 N/m with the mesh and the thickness.", "The cut breaks 4.6 Cu–S (2.28 Å), 2.3 Sn–Se (2.55 Å) and 2.3 Zn–Se (2.46 Å) bonds per nm², for the two new faces together.", "The slab's two sides differ, so its energy and stress are their means, and any pair of numbers is in the order of the terminations.", "The slab is bare and stoichiometric. A learned potential (PET-OMat) chose its cut and starting positions, from which r²SCAN relaxed it, with its middle held. A reconstruction may have been missed.", "The values leave out spin–orbit coupling.", "The remaining notes are on the crystal's structure and ground state.", "r²SCAN puts Cu's and Ag's filled d levels too high, so such a compound's gap is typically 0.6 to 1.1 eV too narrow, and can close."], "caution": "Some of these results are doubtful; see the notes after them.", "structure": {"cell": {"a": 7.794, "b": 7.877, "c": 11.151}, "sites": [["Cu", "8b", 0.25, 0.25, 0], ["Zn", "4a", 0, 0, 0.2283], ["Sn", "4a", 0, 0, 0.7349], ["Se", "8c", 0, 0.2388, 0.3705], ["S", "8d", 0.2447, 0, 0.1036]], "relaxed_in": "r²SCAN", "starting_structure": "a calculated one from the Materials Project", "slab": {"atoms": 40, "thickness_A": 19.7, "surface_cell": {"a": 6.8, "b": 6.8, "gamma": 110.1}}}, "values": {"mean_surface_energy_J_per_m2": 0.47, "ionisation_energy_eV": [5.21, 5.48], "electron_affinity_eV": [5.07, 5.34], "ionisation_energy_hse06_eV": [5.5, 6.03], "electron_affinity_hse06_eV": [4.66, 5.19], "work_function_eV": [5.31, 5.58], "mean_tensile_surface_stress_averaged_over_directions_N_per_m": 0.8, "outer_atoms_move_out_from_slab_middle_A": [{"Sn": 0.36, "Zn": -0.4, "S": -0.01}, {"Se": 0.03}]}, "ground_state": {"method": "r²SCAN", "program": "dft", "energy_above_hull_meV_per_atom": 21, "magnetic_order": "none"}, "notes_on_the_results": {"notes": ["The slab has no gap, because its faces have states of their own or charge passes between them. Moments or a larger reconstruction could open a gap and lower the energy.", "HSE06 was run on a mesh that is coarse for a slab with no gap, so its band edges are less sure."]}, "run_times": {"this_property": ["The learned potential PET-OMat, first guess at the structure, which DFT may not use (8 atoms): 12 s on 4 vCPUs (AMD EPYC).", "The learned potential PET-OMat, screening and relaxations of candidate slabs, 4 runs (at most 128 atoms): from 25 s (1 face) to 2.1 min (13 faces) on 16 vCPUs (Intel Xeon), summing to 4.2 min.", "r²SCAN single point, 20 runs: from 18 s (16 atoms, 110 k-points) to 14 min (96 atoms, 32 k-points, cell with vacuum) on 16 vCPUs, summing to 36 min.", "r²SCAN single point, 6 runs: from 21 s (8 atoms, 252 k-points) to 51 s (24 atoms, 9 k-points, cell with vacuum) on 4 vCPUs (AMD EPYC), summing to 3.9 min.", "r²SCAN relaxation in a fixed cell, 6 runs (cell with vacuum): from 31 s (24 atoms, 16 k-points, 5 steps) to 97 s (40 atoms, 36 k-points, 5 steps) on 16 vCPUs (AMD EPYC), summing to 5.9 min.", "HSE06 single point with band energies, 2 runs (8 atoms, 5×5×5 k-mesh): 48 s (bands at 3 k-points) and 54 s (bands at 4 k-points) on 16 vCPUs (AMD EPYC).", "HSE06 single point, 3 runs: from 34 s (8 atoms, 5×5×5 k-mesh) to 10 min (24 atoms, 9 k-points, cell with vacuum) on 16 vCPUs (AMD EPYC), summing to 20 min.", "r²SCAN single point with band energies, 2 runs (8 atoms, bands at 1 k-point): 12 s (128 k-points) and 21 s (5×5×5 k-mesh) on 4 vCPUs (AMD EPYC).", "Together these used 18 vCPU-hours.", "These runs were for 5 cuts of its faces together."]}}